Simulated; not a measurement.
{"formula": "Ba3Fe2O7", "space_group": "I4/mmm", "property": "Bader charges", "method": {"name": "r²SCAN+U (U = 2.5 eV on Fe), with Bader's analysis of the density", "program": "our DFT code", "known_error": "In our tests on over 100 crystals, our DFT code's and VASP's mean charges of an element differed by 0.01 e in the median, and by about 0.3 e at most, in perchlorates, where our DFT code's match a calculation with all the electrons."}, "notes": ["Sites are numbered by element in the order of the structure's list, and are given only where an element's atoms differ by 0.05 e or more.", "A Bader charge is not an oxidation state: in a salt it's usually smaller, and in an alloy it also counts how the atoms share the space.", "Our own script averages the atoms' charges, and gives any maximum of the density on a bond between two like atoms of a non-metal or metalloid to those atoms.", "Electrons between the atoms, as in an electride, count as an atom's unless the density has a maximum there.", "The remaining notes are on the crystal's structure and ground state.", "r²SCAN+U can choose the wrong magnetic order, or give one to a crystal that really has none."], "caution": "The crystal's structure or ground state is in some doubt; see the notes after the results.", "structure": {"cell": {"a": 3.986, "c": 21.065}, "sites": [["Ba", "2a", 0, 0, 0], ["Ba", "4e", 0, 0, 0.1824], ["Fe", "4e", 0, 0, 0.4056], ["O", "2b", 0, 0, 0.5], ["O", "4e", 0, 0, 0.3144], ["O", "8g", 0, 0.5, 0.0944]], "relaxed_in": "r²SCAN+U (U = 2.5 eV on Fe)", "starting_structure": "a calculated one from the Alexandria database"}, "values": {"mean_charges_e": {"Ba": 1.56, "Fe": 1.92, "O": -1.22}, "charges_of_unlike_sites_e": {"O1": -1.19, "O2": -1.26, "O3": -1.2}, "mean_basin_volumes_Å3": {"Ba": 21.8, "Fe": 7.1, "O": 12.5}}, "ground_state": {"method": "r²SCAN+U", "program": "our DFT code", "energy_above_hull_meV_per_atom": 19, "magnetic_order": "ferromagnetic", "kind_of_order_is_decided_in_this_method": false}, "notes_on_the_results": {"notes": ["The remaining notes are on the crystal's structure and ground state.", "The magnetic order is undecided, since the lowest states are too close to rank with confidence.", "The Fe ions lie on a symmetry axis and, by a rough count from the net moment, may have their d level partly filled, and no run started from a Jahn–Teller distortion that alternates from ion to ion. So r²SCAN+U could have missed a gap that needs such a distortion, or an order of the orbitals or charges.", "The crystal comes out as a metal with its U, which suits insulators: a U favours moments, and an order of charges or orbitals that would open a gap can be missed."]}, "run_times": {"this_property": ["Our DFT code, r²SCAN+U single point with Bader charges (12 atoms, 1,600 k-points, spin-polarised): 43 s on 16 vCPUs (AMD EPYC)."]}}